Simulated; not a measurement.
{"film": "amorphous In₂O₃", "defect": "an oxygen vacancy", "method": "Plane-wave PAW DFT in VASP 6.6.1, with the potentials In_d, Ga_d_GW, Zn, O and H, at 450 eV, in a periodic amorphous cell of about 72 metal atoms, made self-consistent at the one k-point (¼, ¼, ¼). Each run begins with a rough one in PBEsol, which in a charged cell gives a BRMIX warning, as it starts from neutral atoms. Every run is a single point at a structure that r²SCAN relaxed in our DFT code, in a cell that a learned potential had quenched. A defect's structure is a minimum from a search about one site. It needn't be the lowest there, nor its charge the stable one. The cell has one defect for about 100 O, and a uniform background cancels any charge. Its O are matched to the perfect film's by the least movement, which also names any vacant site, and a distance from the defect is from the nearest of that site and its H. r²SCAN and LAK are meta-GGAs, and HSE06 is a screened hybrid. A hyperfine coupling, as ESR or ENDOR sees it, is between the cell's one unpaired electron and a nucleus, with the atoms at rest, scalar relativity and no spin–orbit coupling. It has an isotropic (Fermi contact) part and a dipolar one, and its principal values include both. The core's polarisation is included for O, and left out for the metals. The nuclear g-factors are 5.586 for ¹H, −0.758 for ¹⁷O, 1.231 for ¹¹⁵In, 1.344 for ⁶⁹Ga and 0.350 for ⁶⁷Zn, from PySCF's table. An atom's spin is that within its own sphere, so the atoms' spins add up to less than one, and H's small sphere holds only about 37% of a neutral H atom's. The spread is the share of the atoms over which the spin lies, by the participation ratio of their spins' sizes. The pattern's standard deviation is that in field of all the ESR lines together, resolved splittings included, from the couplings of all the cell's In, Ga and H, taken as those isotopes, over all directions, at a g of 2 and in a much greater field. It isn't one line's width, and where one nucleus gives most of it, ESR may see separate lines. In, Ga and Zn count as bonded to O within 2.65, 2.35 and 2.5 Å, and to H within 2.45, 2.2 and 2.25, and H to O within 1.3.", "film's_making": "The film is modelled by 7 cubic, periodic and stoichiometric cells of 180 atoms, with no surface and no hydrogen of their own. A learned potential cooled each from a melt, at 30 K/ps from 1,900 to 700 K, at no pressure. Most compositions were cooled more slowly, but those like this one then tend to crystallise. 5 more of this film's cells were dropped for beginning to crystallise. r²SCAN relaxed the cells to zero pressure, though a cube keeps a shear stress of about 1 GPa, and aged them: it put a vacancy (neutral, and +2) or a proton at each O, or a hydride beside each metal atom, relaxed, undid that and relaxed again, and kept any form that was over 0.04 eV lower with no O–O or metal–metal bond. A wider search can still find lower ones. A sputtered or ALD film isn't made so, and its structure may differ.", "known_errors": "Such a form is almost never the stable one, and many sites have none. Of about 2,100, 99% lay over the mean of the two neighbouring charges in HSE06, and a neutral H atom by 1.7 to 3.2 eV. In eight small radicals in r²SCAN, each element's largest principal values were on average within 3% of those of PySCF with all electrons. In another, whose spin lies in a p orbital of O, r²SCAN's isotropic part there was 50% too large, and HSE06's 4%. At a Zn with spin in its d shell, the core's term that is left out can exceed the isotropic coupling. In six defects' cells in r²SCAN, four k-points moved the largest isotropic coupling by at most 3%, though in three the gap closed, so a larger cell, which wasn't tried, might not hold the electron so. LAK's and HSE06's values are at r²SCAN's structure, and would differ at their own. No second code has repeated a film.", "lab_check": "Against the largest principal values at ten nuclei, of interstitial Zn in ZnSe, H in CaF₂, muonium in MgO and the radicals ZnH, GaO and InO, HSE06's median miss was 5%, with eight within 30%, which passes our bars of 15% and three quarters. r²SCAN's was 5%, and LAK's 6%. But the only Ga and In among them, in GaO and InO, were 46 and 68% too small in HSE06, 30 and 44% in r²SCAN, and 10 and 12% in LAK. We found no measured coupling of a vacancy, or in a film.", "series": "Hyperfine couplings: oxygen vacancies in amorphous In₂O₃", "cell": {"name": "cell 4, site 116", "atoms_with_no_defect": "In72 O108", "side_Å": 13.44, "film's_density_g/cm³": 6.77}, "charge": "+1", "metals_about_the_vacant_site_in_the_perfect_film": "In4", "atoms_within_4_Å_of_the_defect_or_described_below,_by_their_numbers_in_this_cell,_xyz_in_Å": "the vacant site: 0.00 0.00 0.00; In 54: -1.40 0.00 1.30; In 39: -0.22 -0.45 -2.17; In 51: 2.06 -0.96 0.38; O 130: 0.56 -1.37 1.83; O 77: 2.18 1.04 -0.25; In 49: 0.90 2.31 0.74; O 125: -0.84 2.06 1.86; O 102: -2.22 -1.92 0.69; O 109: 0.54 -2.96 -0.32; O 93: -0.15 2.90 -1.05; O 116: -3.03 0.59 0.12; O 159: 1.53 1.29 2.74; O 97: -1.90 0.62 -2.83; O 132: 0.80 0.91 -3.31; O 173: -1.64 -2.05 -2.51; In 19: -1.51 -3.21 -0.78; O 101: 2.98 -2.02 -1.06; O 129: -2.14 -0.71 3.09; In 52: 1.01 -0.60 3.70; O 100: 1.07 -1.97 -3.26; In 68: 0.69 -3.74 1.60", "about_this_form": ["In r²SCAN this form's highest filled level lies over the conduction edge or within 0.6 eV of it, so in a larger cell the band may take its electrons."], "electrons": "one more than O²⁻, OH⁻, H⁻ and H₂ need", "spin's_spread": {"r²SCAN": 0.077, "LAK": 0.062, "HSE06": 0.06}, "atom_with_the_most_spin_in_its_sphere": {"r²SCAN": "In 39", "LAK": "In 39", "HSE06": "In 39"}, "nuclei,_which_are_any_H_and_the_atoms_with_the_most_spin_or_contact_density": [{"nucleus": "¹¹⁵In of atom 39", "neighbours": "O at 2.05, 2.10, 2.16 and 2.27 Å; nearest metal In at 3.13 Å", "from_the_defect_Å": 2.23, "in_the_perfect_film": "O at 2.06, 2.11, 2.15, 2.15 and 2.31 Å; nearest metal In at 3.11 Å", "moved_from_there_Å": 0.11, "spin_in_s,_p_and_d": {"r²SCAN": "0.068 0.068 0.004", "LAK": "0.077 0.081 0.002", "HSE06": "0.080 0.070 0.005"}, "isotropic_coupling_MHz": {"r²SCAN": 2028, "LAK": 2178, "HSE06": 2202}, "principal_values_MHz": {"r²SCAN": [1957, 1959, 2167], "LAK": [2098, 2099, 2337], "HSE06": [2125, 2126, 2354]}}, {"nucleus": "¹¹⁵In of atom 54", "neighbours": "O at 2.06, 2.10, 2.17, 2.20 and 2.44 Å; nearest metal In at 3.29 Å", "from_the_defect_Å": 1.91, "in_the_perfect_film": "O at 2.07, 2.15, 2.17, 2.26, 2.29 and 2.33 Å; nearest metal In at 3.15 Å", "moved_from_there_Å": 0.5, "spin_in_s,_p_and_d": {"r²SCAN": "0.026 0.021 0.005", "LAK": "0.025 0.021 0.005", "HSE06": "0.029 0.022 0.005"}, "isotropic_coupling_MHz": {"r²SCAN": 775, "LAK": 680, "HSE06": 810}, "principal_values_MHz": {"r²SCAN": [751, 752, 823], "LAK": [653, 654, 733], "HSE06": [783, 784, 863]}}, {"nucleus": "¹⁷O of atom 132", "neighbours_(and_how_many_O_each_metal_has)": "In at 2.05 Å (4 O), In at 2.16 Å (6 O), In at 2.16 Å (5 O)", "from_the_defect_Å": 3.52, "in_the_perfect_film": "In at 2.06 Å (5 O), In at 2.15 Å (6 O), In at 2.17 Å (5 O)", "moved_from_there_Å": 0.12, "spin_in_s,_p_and_d": {"r²SCAN": "0.002 0.042 0.000", "LAK": "0.002 0.044 0.000", "HSE06": "0.002 0.042 0.000"}, "isotropic_coupling_MHz": {"r²SCAN": -16.0, "LAK": -18.1, "HSE06": -16.0}, "principal_values_MHz": {"r²SCAN": [-7.8, -7.9, -32.3], "LAK": [-9.8, -10.0, -34.4], "HSE06": [-7.5, -7.6, -32.7]}}, {"nucleus": "¹⁷O of atom 77", "neighbours_(and_how_many_O_each_metal_has)": "In at 2.06 Å (5 O), In at 2.09 Å (5 O), In at 2.13 Å (6 O)", "from_the_defect_Å": 2.43, "in_the_perfect_film": "In at 2.03 Å (6 O), In at 2.05 Å (6 O), In at 2.13 Å (5 O)", "moved_from_there_Å": 0.4, "spin_in_s,_p_and_d": {"r²SCAN": "0.004 0.027 0.000", "LAK": "0.004 0.032 0.000", "HSE06": "0.005 0.025 0.000"}, "isotropic_coupling_MHz": {"r²SCAN": -38.0, "LAK": -39.8, "HSE06": -42.4}, "principal_values_MHz": {"r²SCAN": [-32.4, -32.4, -49.1], "LAK": [-33.7, -34.1, -51.7], "HSE06": [-36.7, -37.0, -53.6]}}, {"nucleus": "¹¹⁵In of atom 51", "neighbours": "O at 2.01, 2.07, 2.09, 2.13 and 2.61 Å; nearest metal In at 3.33 Å", "from_the_defect_Å": 2.3, "in_the_perfect_film": "O at 2.06, 2.13, 2.14, 2.18 and 2.20 Å; nearest metal In at 3.16 Å", "moved_from_there_Å": 0.25, "spin_in_s,_p_and_d": {"r²SCAN": "0.005 0.002 0.002", "LAK": "0.003 0.001 0.003", "HSE06": "0.006 0.003 0.003"}, "isotropic_coupling_MHz": {"r²SCAN": 142, "LAK": 90, "HSE06": 164}, "principal_values_MHz": {"r²SCAN": [135, 137, 154], "LAK": [82, 84, 103], "HSE06": [156, 158, 179]}}, {"nucleus": "¹¹⁵In of atom 68", "neighbours": "O at 2.08, 2.09, 2.12, 2.28 and 2.38 Å; nearest metal In at 3.29 Å", "from_the_defect_Å": 4.12, "in_the_perfect_film": "O at 2.08, 2.14, 2.14, 2.15 and 2.24 Å; nearest metal In at 3.24 Å", "moved_from_there_Å": 0.22, "spin_in_s,_p_and_d": {"r²SCAN": "0.007 0.000 0.001", "LAK": "0.006 0.000 0.001", "HSE06": "0.007 0.000 0.001"}, "isotropic_coupling_MHz": {"r²SCAN": 206, "LAK": 161, "HSE06": 189}, "principal_values_MHz": {"r²SCAN": [205, 205, 207], "LAK": [160, 161, 162], "HSE06": [188, 189, 191]}}], "ESR_pattern's_standard_deviation_mT": {"whole": {"r²SCAN": 225.8, "LAK": 235.9, "HSE06": 243.3}, "without_the_nucleus_that_adds_most": {"r²SCAN": 87.2, "LAK": 74.5, "HSE06": 89.7}}, "run_times": ["r²SCAN single point with spin, and hyperfine couplings, in VASP (179 atoms): 1,243 s on 16 vCPUs (Intel Xeon).", "LAK single point with spin, and hyperfine couplings, in VASP (179 atoms): 3,480 s on 16 vCPUs (AMD EPYC).", "HSE06 single point with spin, and hyperfine couplings, in VASP (179 atoms): 4,204 s on 32 vCPUs (Intel Xeon)."]}